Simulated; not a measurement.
{"formula": "Cu2Al2Se3S", "space_group": "C2", "property": "electric field gradients and quadrupole couplings", "method": {"name": "r²SCAN", "program": "dft", "known_error": "In our tests on 74 crystals, 83 quadrupole couplings of various elements lay typically 10% from the measured ones, and within 25% four times in five, though small ones can be far off."}, "notes": ["The gradients are for atoms at rest. Vzz is the tensor's principal value of largest size. A coupling is the size of eQVzz/h, for the isotope's tabulated quadrupole moment Q (Stone, IAEA, INDC(NDS)-0833, 2021). A site's number counts its element's sites in the structure's order.", "The remaining notes are on the crystal's structure and ground state.", "r²SCAN puts Cu's and Ag's filled d levels too high, so such a compound's gap is typically 0.6 to 1.1 eV too narrow, and can close."], "caution": "Some of these results are doubtful; see the notes after them.", "values": {"sites": {"Cu": {"Vzz_1e21_V_per_m2": -1.4, "asymmetry": 0.8, "Vzz_axis": "towards a neighbouring S", "isotope": "63Cu", "quadrupole_coupling_size_MHz": 7.44, "highest_NQR_line_MHz": 4.1}, "Al": {"Vzz_1e21_V_per_m2": -0.29, "asymmetry": 0.23, "isotope": "27Al", "quadrupole_coupling_size_MHz": 1.02, "highest_NQR_line_MHz": 0.303}, "Se1": {"Vzz_1e21_V_per_m2": -11.3, "asymmetry": 0.61}, "Se2": {"Vzz_1e21_V_per_m2": -9.56, "asymmetry": 0.93}, "S": {"Vzz_1e21_V_per_m2": -4.05, "asymmetry": 0.91, "isotope": "33S", "quadrupole_coupling_size_MHz": 6.8, "highest_NQR_line_MHz": 3.83}}}, "structure": {"cell": {"a": 12.183, "b": 5.52, "c": 5.516, "beta": 116.53}, "sites": [["Cu", "4c", 0.1179, 0, 0.8519], ["Al", "4c", 0.1227, 0.4793, 0.3787], ["Se", "2a", 0, 0.7332, 0], ["Se", "4c", 0.2502, 0.7341, 0.7502], ["S", "2b", 0, 0.2471, 0.5]], "relaxed_in": "r²SCAN", "starting_structure": "a calculated one from the Open Quantum Materials Database"}, "ground_state": {"method": "r²SCAN", "program": "dft", "energy_above_hull_meV_per_atom": 4, "magnetic_order": "none"}, "notes_on_the_results": {"notes": ["By Löwdin's projections, Cu's d orbitals hold 9.85 electrons, and dxy + dx²−y² − (dxz + dyz)/2 − dz² is +0.01, with z along the axis of Vzz. These counts move charge from anions to cations, so they compare only between sites with like neighbours, and to about 0.03 electron. A positive imbalance makes Vzz more positive, but uneven p orbitals, which aren't counted, often outweigh it.", "Where the asymmetry is near 1, Vzz's sign and axis say little."]}, "run_times": {"this_property": ["r²SCAN single point with electric field gradients (8 atoms, 245 k-points): 21 s on 4 vCPUs (AMD EPYC).", "r²SCAN single point (8 atoms, 245 k-points): 25 s on 4 vCPUs (AMD EPYC).", "Together these used 3.1 vCPU-minutes."]}}